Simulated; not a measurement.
{"formula": "Yb2Co3Ga9", "space_group": "Cmcm", "property": "electric field gradients and quadrupole couplings", "method": {"name": "r²SCAN", "program": "dft", "known_error": "In our tests on 74 crystals, 83 quadrupole couplings of various elements lay typically 10% from the measured ones, and within 25% four times in five, though small ones can be far off."}, "notes": ["The gradients are for atoms at rest. Vzz is the tensor's principal value of largest size. A coupling is the size of eQVzz/h, for the isotope's tabulated quadrupole moment Q (Stone, IAEA, INDC(NDS)-0833, 2021). A site's number counts its element's sites in the structure's order.", "Spin–orbit coupling is left out, which can move the gradients at and beside Yb. In our tests it moved some heavy elements' by next to nothing, and Bi's in Bi₂Se₃ by over half.", "The remaining notes are on the crystal's structure and ground state.", "r²SCAN binds trivalent Yb too weakly, by about 0.6 eV for each Yb atom beyond its usual error, and divalent YbCl₂ by 0.4, in our tests against measurement. It also puts Yb's filled 4f levels too high, which narrows the gap of a compound of divalent Yb or closes it. r²SCAN puts the magnetic metals Cr, Fe and Co too low in energy beside many of their compounds, so one that has been made can seem unstable, most of all where that element is among its competing phases."], "caution": "Some of these results are doubtful; see the notes after them.", "structure": {"cell": {"a": 12.51, "b": 7.268, "c": 9.437}, "sites": [["Yb", "8g", 0.165, 0.1666, 0.25], ["Co", "4a", 0, 0, 0], ["Co", "8e", 0.3288, 0, 0], ["Ga", "4c", 0, 0.8789, 0.25], ["Ga", "8f", 0, 0.3361, 0.0598], ["Ga", "8g", 0.1079, 0.5579, 0.25], ["Ga", "16h", 0.1656, 0.1684, 0.5679]], "relaxed_in": "r²SCAN", "starting_structure": "a calculated one from the Materials Project"}, "values": {"sites": {"Yb": {"Vzz_1e21_V_per_m2": null}, "Co1": {"Vzz_1e21_V_per_m2": 2.01, "asymmetry": 0.42, "isotope": "59Co", "quadrupole_coupling_size_MHz": 20.4, "highest_NQR_line_MHz": 4.29}, "Co2": {"Vzz_1e21_V_per_m2": 2.08, "asymmetry": 0.36, "isotope": "59Co", "quadrupole_coupling_size_MHz": 21.1, "highest_NQR_line_MHz": 4.47}, "Ga1": {"Vzz_1e21_V_per_m2": 4.86, "asymmetry": 0.87, "Vzz_axis": "along a", "isotope": "69Ga", "quadrupole_coupling_size_MHz": 20.1, "highest_NQR_line_MHz": 11.2}, "Ga2": {"Vzz_1e21_V_per_m2": 10.4, "asymmetry": 0.1, "Vzz_axis": "at 69° to its shortest bond (to Co)", "isotope": "69Ga", "quadrupole_coupling_size_MHz": 43.1, "highest_NQR_line_MHz": 21.6}, "Ga3": {"Vzz_1e21_V_per_m2": 4.48, "asymmetry": 0.74, "Vzz_axis": "at 90° to its shortest bond (to Co)", "isotope": "69Ga", "quadrupole_coupling_size_MHz": 18.5, "highest_NQR_line_MHz": 10.1}, "Ga4": {"Vzz_1e21_V_per_m2": 6.7, "asymmetry": 0.19, "Vzz_axis": "at 64° to its shortest bond (to Co)", "isotope": "69Ga", "quadrupole_coupling_size_MHz": 27.7, "highest_NQR_line_MHz": 13.9}}}, "ground_state": {"method": "r²SCAN", "program": "dft", "energy_above_hull_meV_per_atom": 5, "magnetic_order": "none"}, "notes_on_the_results": {"notes": ["In 10²¹ V/m², Vzz comes out as −1.58 (asymmetry 0.42) at Yb. That isn't given as a value, since the f shell may be partly filled, and this calculation can't be relied on for which of its orbitals are filled.", "By Löwdin's projections, Ga1's p orbital along the axis of Vzz holds 0.65 electrons, and the two across it 0.75 each on average; Ga2's p orbital along the axis of Vzz holds 0.56 electrons, and the two across it 0.78 each on average; Ga4's p orbital along the axis of Vzz holds 0.65 electrons, and the two across it 0.77 each on average. These counts move charge from anions to cations, so they compare only between sites with like neighbours, and to about 0.03 electron. In our tests such counts followed large changes of a gradient, but not always those of about 10%.", "At Co1 and Co2, a coarser mesh of k-points may change the gradient by up to a quarter, or by 0.04 × 10²¹ V/m² where it is small.", "Where the asymmetry is near 1, Vzz's sign and axis say little.", "The remaining notes are on the crystal's structure and ground state.", "Spin–orbit coupling takes the ground state's density of states at the Fermi level from 0.64 to 1.08 per eV per atom. So large a change may come from a sharp peak, and is then unreliable."]}, "run_times": {"this_property": ["r²SCAN single point with electric field gradients, 2 runs (28 atoms): 43 s (144 k-points) and 64 s (240 k-points) on 16 vCPUs (Intel Xeon).", "r²SCAN single point (28 atoms, 240 k-points): 87 s on 16 vCPUs (Intel Xeon).", "Together these used 52 vCPU-minutes."]}}